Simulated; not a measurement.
{"formula": "V(PO4)(OH)", "space_group": "P-1", "property": "electric field gradients and quadrupole couplings", "method": {"name": "r²SCAN+U (U = 1 eV on V)", "program": "dft", "known_error": "In our tests on 74 crystals, none a known magnet or with a U, 83 quadrupole couplings lay typically 10% from the measured ones, but small ones can be far off, and in four salts with nearly degenerate d orbitals Fe's Mössbauer splittings were mostly 1.6 to 3 times too large."}, "notes": ["The gradients are for atoms at rest. Vzz is the tensor's principal value of largest size. A coupling is the size of eQVzz/h, for the isotope's tabulated quadrupole moment Q (Stone, IAEA, INDC(NDS)-0833, 2021). A site's number counts its element's sites in the structure's order.", "The gradients are those of the magnetic state, whose order, uneven filling of the orbitals or slight distortion can give a site a gradient or an asymmetry that the structure's symmetry forbids. Where it makes a site's atoms differ, the largest is given. An NQR line leaves out the hyperfine field of that order, which would split it.", "Our tests had no ²H. Where water or a CH₃, NH₃ or NH₄ group turns, a measured coupling is an average, and can be far smaller.", "The remaining notes are on the crystal's structure and ground state.", "r²SCAN+U can choose the wrong magnetic order, or give one to a crystal that really has none.", "A U can give moments to a compound with one d electron that really has none, as it does the metal SrVO₃, and VO₂, whose ions really pair."], "caution": "Some of these results are doubtful; see the notes after them.", "structure": {"cell": {"a": 5.151, "b": 5.174, "c": 7.226, "alpha": 106.11, "beta": 108.19, "gamma": 99.36}, "sites": [["V", "1a", 0, 0, 0], ["V", "1b", 0, 0, 0.5], ["H", "2i", 0.3289, 0.9606, 0.3142], ["P", "2i", 0.3271, 0.6637, 0.7665], ["O", "2i", 0.1195, 0.6935, 0.8794], ["O", "2i", 0.1251, 0.9436, 0.2673], ["O", "2i", 0.2568, 0.3569, 0.6288], ["O", "2i", 0.2991, 0.8467, 0.6288], ["O", "2i", 0.3687, 0.2464, 0.0758]], "relaxed_in": "r²SCAN+U (U = 1 eV on V)", "starting_structure": "a calculated one from the Materials Project"}, "values": {"sites": {"V1": {"Vzz_1e21_V_per_m2": 9.26, "asymmetry": 0.17, "Vzz_axis": "at 32° to its shortest bond (to O)", "isotope": "51V", "quadrupole_coupling_size_MHz": 11.6, "highest_NQR_line_MHz": 2.49}, "V2": {"Vzz_1e21_V_per_m2": 7.74, "asymmetry": 0.51, "Vzz_axis": "at 27° to its shortest bond (to O)", "isotope": "51V", "quadrupole_coupling_size_MHz": 9.73, "highest_NQR_line_MHz": 2.03}, "H": {"Vzz_1e21_V_per_m2": 3.63, "asymmetry": 0.11, "isotope": "2H", "quadrupole_coupling_size_MHz": 0.251, "highest_NQR_line_MHz": 0.195}, "P": {"Vzz_1e21_V_per_m2": -0.95, "asymmetry": 0.61}, "O1": {"Vzz_1e21_V_per_m2": 9.06, "asymmetry": 0.15, "isotope": "17O", "quadrupole_coupling_size_MHz": 5.61, "highest_NQR_line_MHz": 1.67}, "O2": {"Vzz_1e21_V_per_m2": 8.56, "asymmetry": 1.0, "isotope": "17O", "quadrupole_coupling_size_MHz": 5.3, "highest_NQR_line_MHz": 1.4}, "O3": {"Vzz_1e21_V_per_m2": 9.65, "asymmetry": 0.06, "isotope": "17O", "quadrupole_coupling_size_MHz": 5.97, "highest_NQR_line_MHz": 1.79}, "O4": {"Vzz_1e21_V_per_m2": 9.18, "asymmetry": 0.34, "isotope": "17O", "quadrupole_coupling_size_MHz": 5.68, "highest_NQR_line_MHz": 1.67}, "O5": {"Vzz_1e21_V_per_m2": 9.67, "asymmetry": 0.05, "isotope": "17O", "quadrupole_coupling_size_MHz": 5.99, "highest_NQR_line_MHz": 1.8}}}, "ground_state": {"method": "r²SCAN+U", "program": "dft", "energy_above_hull_meV_per_atom": 11, "magnetic_order": "ferromagnetic"}, "notes_on_the_results": {"notes": ["By Löwdin's projections, V1's d orbitals hold 3.04 electrons, and dxy + dx²−y² − (dxz + dyz)/2 − dz² is +0.62, with z along the axis of Vzz; V2's d orbitals hold 3.04 electrons, and dxy + dx²−y² − (dxz + dyz)/2 − dz² is +0.56, with z along the axis of Vzz. These counts move charge from anions to cations, so they compare only between sites with like neighbours, and to about 0.03 electron. A positive imbalance makes Vzz more positive, but uneven p orbitals, which aren't counted, often outweigh it.", "Where the asymmetry is near 1, Vzz's sign and axis say little.", "The remaining notes are on the crystal's structure and ground state.", "The crystal lies 11 meV per atom above another structure of this formula, one from OQMD in space group P-1 too but with its atoms arranged differently.", "The electrons with a U may settle in several states, and this is the lowest that a search found in this cell."]}, "run_times": {"this_property": ["r²SCAN+U single point with electric field gradients (16 atoms, 300 k-points, spin-polarised): 18 s on 16 vCPUs (AMD EPYC).", "r²SCAN+U single point (16 atoms, 300 k-points, spin-polarised): 28 s on 16 vCPUs (AMD EPYC).", "Together these used 12 vCPU-minutes."]}}